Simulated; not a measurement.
{"formula": "La2MgAu4Sn", "space_group": "P-3m1", "property": "plasma frequency and Fermi velocity", "method": {"name": "r²SCAN", "program": "The DFT code and BoltzTraP2 26.3.1", "known_error": "In our tests on 28 metals, its plasma frequencies missed the measured ones by 13% in the median and were mostly too high, most of all in the magnets Fe and FeSn, at 1.7 and 2.6 times the measured."}, "notes": ["BoltzTraP2 interpolated the bands from 2430 irreducible k-points. The sums over the Fermi surface are at 300 K, without spin–orbit coupling. The plasma frequency is Drude's, unscreened. All electrons are taken to have one mean free path λ, which isn't calculated. Correlations that make electrons heavier are left out."], "values": {"plasma_frequency_eV": 3.84, "rms_fermi_velocity_1e5_m_per_s": 3.95, "resistivity_times_mean_free_path_1e-16_ohm_m2": 15.5, "lowest_plasma_frequency_eV": 3.21, "highest_plasma_frequency_eV": 4.12, "resistivity_times_mean_free_path_along_best_axis_1e-16_ohm_m2": 14.1, "resistivity_times_mean_free_path_along_worst_axis_1e-16_ohm_m2": 19.3}, "structure": {"cell": {"a": 4.799, "c": 9.536}, "sites": [["La", "2d", "1/3", "2/3", 0.2567], ["Mg", "1a", 0, 0, 0], ["Au", "2d", "1/3", "2/3", 0.6096], ["Au", "2d", "1/3", "2/3", 0.9285], ["Sn", "1b", 0, 0, 0.5]], "relaxed_in": "r²SCAN", "starting_structure": "a calculated one from the Open Quantum Materials Database"}, "ground_state": {"method": "r²SCAN", "program": "dft", "energy_above_hull_meV_per_atom": 62, "magnetic_order": "none"}, "notes_on_the_results": {"notes": ["The plasma frequency is 4.12 eV in the ab plane and 3.21 along c, with a root mean square of 3.84. On their own k-mesh, these sums have 0.86 states per eV and atom at the Fermi level.", "The resistivity times λ is 14.1 × 10⁻¹⁶ Ω m² in the ab plane and 19.3 along c, with a harmonic mean of 15.5."]}, "run_times": {"this_property": ["r²SCAN single point with band energies (8 atoms, 256 k-points, bands at 54 k-points): 19 s on 4 vCPUs (AMD EPYC).", "r²SCAN single point with band energies, 9 runs (8 atoms, 256 k-points): from 9 s (bands at 320 k-points) to 28 s (bands at 1,215 k-points) on 16 vCPUs (AMD EPYC), summing to 2.6 min.", "BoltzTraP2, band interpolation and Boltzmann transport, 5 runs (8 atoms, 6 bands): from 4 s (54 irreducible k-points) to 44 s (2,430 irreducible k-points) on 4 vCPUs (AMD EPYC), summing to 74 s.", "Together these used 48 vCPU-minutes."]}}